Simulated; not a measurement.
{"property": "binding energies and charge levels of a defect pair", "host": "zinc-blende ZnSe", "formula": "ZnSe", "space_group": "F-43m", "defect": "Al on a site of Zn next to In on a site of Zn", "symbol": "Al_Zn–In_Zn", "method": "The defects' values and the gaps are calculated by DFT, and not measured. The main ones are the hybrid HSE06's, with r²SCAN's beside them where those were obtained. The program is the DFT code, a plane-wave PAW code, at 420 eV, with one mean-value k-point in each supercell. In every functional the cell is held at r²SCAN's lattice, and the host's sites and the distances between them are r²SCAN's. At each charge r²SCAN relaxed many starts in the small cell (sites, bonds made or broken, spins and random moves), and the best of those in the main cell. HSE06 then relaxed the best few at the charges that might be stable, with further starts where a carrier might settle on one atom. Charged cells have Kumagai and Oba's correction (Phys. Rev. B 89, 195205), by our own code, with the static permittivity. Band edges are the perfect crystal's in the same functional, a hybrid's from a coarse mesh plus r²SCAN's change to a fine one, and they aren't shifted to the measured gap. As a check of the size, r²SCAN's lowest structures were relaxed again in the large cell. There is no spin–orbit coupling, dispersion term or vibrational energy. Each run's spin is collinear and fixed. Open shells with no net spin were tried only on dangling bonds in a covalent crystal, or where some moments had turned over by themselves. Holes on separate anions were mostly tried only with parallel spins, so their net spin is undecided.", "known_error": "Against 60 measured levels of pairs, most of them in Si and none a deep one in an oxide, this method's HSE06 missed by 0.09 eV on average and by at most 0.42, so close levels or spins may be in the wrong order, and 14 of the 60 came out metastable or at or beyond a band's edge. Against 18 measured binding energies HSE06 missed by 0.21 eV on average and by at most 0.74, nearly always binding too strongly. Other functionals' values weren't checked against measurements. Levels in wide-gap oxides and nitrides are probably less sure, since they move with the share of exact exchange. The large cell moved about 95% of r²SCAN's levels and bindings by 0.09 eV or less, though it tends to move a layered host's further. Searching 61 defects again, with three times the random moves, found a lower state in HSE06 for 5 of them, by 0.2 to 0.5 eV, and at 7 of 183 stable charges.", "definitions": "The two parts are nearest neighbours of their kinds of site, and an interstitial lies beside its partner or on an atom beside it. A binding energy is the separate parts' energy less the pair's, so it's positive where they attract. At a fixed charge the parts share it in the cheapest way that their counted states allow, which may leave a hole (h⁺) or an electron (e⁻) to the crystal. At a given Fermi level each has its own stable charge, and electrons come and go at that level. A neutral defect is the lowest of its neutral state and its charged ones with their carriers given to the crystal, at the band's edge or self-trapped. Each charge has the lowest sites, shape and spin that were found for it, so a level may join states on unlike sites. Levels are thermodynamic. Stable charges, structures and unlabelled values are HSE06's. A level at or just beyond an edge is of a localised state, and may lie inside the real gap, above all where HSE06's is too narrow. Another functional's values are for the same charges, from its own valence band, and may lie outside its own gap. They're left out where no such state was obtained in it, or its lowest isn't counted. A state isn't counted if a carrier has over 30% of its weight spread on the far half of the atoms, so shallow, hydrogen-like levels are missing, and such a donor or acceptor shows as charged across the gap. Nor is one in which the host breaks down at an extreme charge, by joining its anions with more holes than the parts bring or by further atoms leaving their sites, though most that have a milder charge's shape do count, as do most pairs with v_O at +2. Such states weren't searched in full. A state's energy is its cell's less the perfect cell's, with its electrons exchanged at the valence band's top and no reservoir for its atoms. Its nearest atoms are in Å from its middle. An atom's moment is the spin in its share of the cell, which can be a neighbour's dangling bond's. A small v is a vacancy.", "notes_with_values_in_HSE06_unless_they_name_another_method": [], "band_gap_eV": {"HSE06": 2.42, "r2SCAN": 1.87}, "binding_energies": {"at_fixed_charge": [{"reaction": "Al_Zn(+1) + In_Zn(+1) → Al_Zn–In_Zn(+2)", "binding_eV": {"HSE06": -0.38, "r2SCAN": -0.37, "r2SCAN_in_the_large_cell": -0.37}}, {"reaction": "Al_Zn(+1) + In_Zn(+1) + 2 e⁻ → Al_Zn–In_Zn(0)", "binding_eV": {"HSE06": 0.07}}], "by_fermi_level_in_HSE06": [{"fermi_level": "the valence band's top", "reaction": "Al_Zn(+1) + In_Zn(+1) → Al_Zn–In_Zn(+2)", "binding_eV": {"HSE06": -0.38}}, {"fermi_level": "mid-gap", "reaction": "Al_Zn(+1) + In_Zn(+1) → Al_Zn–In_Zn(+2)", "binding_eV": {"HSE06": -0.38}}, {"fermi_level": "the conduction band's bottom", "reaction": "Al_Zn(+1) + In_Zn(+1) + 2 e⁻ → Al_Zn–In_Zn(0)", "binding_eV": {"HSE06": 0.07}}], "between_neutral_defects_in_HSE06": {"binding_eV": {"HSE06": 0.07}, "with_their_carriers_in_the_crystal": ["Al_Zn(+1)", "In_Zn(+1)"]}, "further_apart_in_r2SCAN": {"charge": 2, "about": "Some pairings beyond nearest neighbours, on the nearest pair's kinds of site, each relaxed once at its spin, with no search. A negative energy means that it's bound more strongly.", "pairings": [{"sites_apart_Å": 5.67, "energy_above_the_nearest_pair_eV": {"r2SCAN": -0.1}}]}}, "stable_charges_in_HSE06": [2, 0], "charge_transition_levels": [{"transition": "(+2/0)", "above_valence_band_eV": {"HSE06": 2.19, "r2SCAN": 1.78, "r2SCAN_in_the_large_cell": 1.78}, "below_conduction_band_in_HSE06_eV": 0.23}], "levels_of_metastable_charges_between": [{"transition": "(+2/+1)", "above_valence_band_eV": {"HSE06": 2.23, "r2SCAN": 1.78, "r2SCAN_in_the_large_cell": 1.78}, "below_conduction_band_in_HSE06_eV": 0.19}, {"transition": "(+1/0)", "above_valence_band_eV": {"HSE06": 2.15, "r2SCAN": 1.79, "r2SCAN_in_the_large_cell": 1.79}, "below_conduction_band_in_HSE06_eV": 0.27}], "parts_alone": {"Al_Zn": {"stable_charges_in_HSE06": [1], "charge_transition_levels": []}, "In_Zn": {"stable_charges_in_HSE06": [1], "charge_transition_levels": []}}, "states": [{"method": "HSE06", "charge": 2, "stable_for_fermi_levels_eV": [0.0, 2.19], "net_spin_μB": 0, "structure": "One Al lies on a 4-fold site of Zn, with 4 Se at 2.39 to 2.43 Å. One In lies on a 4-fold site of Zn, with 4 Se at 2.56 to 2.62 Å. Those two atoms are 4.09 Å apart.", "energy_eV": {"HSE06": 496.479}, "of_which_Kumagai_Oba_correction_eV": 0.537, "nearest_atoms": ["Al 1.45 0.00 -1.45", "In -1.45 0.00 1.45", "Se 2.81 -1.42 -2.81", "Se 0.02 1.36 -2.81", "Se 2.81 1.36 -0.02", "Se 0.08 -1.48 -0.08", "Se -2.91 -1.52 2.90", "Se 0.06 1.46 2.92", "Se -2.92 1.46 -0.07"]}, {"method": "HSE06", "charge": 1, "stable_for_fermi_levels_eV": null, "net_spin_μB": 1, "structure": "One In lies on a 4-fold site of Zn, with 4 Se at 2.69 to 2.78 Å. One Al lies on a 4-fold site of Zn, with 4 Se at 2.37 to 2.41 Å. Those two atoms are 4.17 Å apart. Its largest moments, in μB, are 0.32 on In, 0.14 on Se, 0.12 on Se and 0.10 on Se.", "energy_eV": {"HSE06": 498.704}, "of_which_Kumagai_Oba_correction_eV": 0.148}, {"method": "HSE06", "charge": 0, "stable_for_fermi_levels_eV": [2.19, 2.42], "net_spin_μB": 0, "structure": "One Al lies 0.34 Å from a 4-fold site of Zn, with 4 Se at 2.44 to 2.57 Å and 1 In at 2.76 Å. One In lies between the sites, with 4 Se at 2.66 to 3.34 Å, 1 Al at 2.76 Å and 2 Zn at 3.22 to 3.23 Å. A 4-fold site of Zn is empty, 3.67 Å from the Al and 1.16 Å from the In. Those two atoms are 2.76 Å apart.", "energy_eV": {"HSE06": 500.855}, "of_which_Kumagai_Oba_correction_eV": 0, "nearest_atoms": ["Al 1.50 -0.17 -1.50", "In -0.41 0.41 0.41", "Se -2.35 -1.50 2.35", "Se 0.48 -2.13 -0.47", "Se 3.18 1.17 -0.31", "Se 0.31 1.17 -3.18", "Se 3.05 -1.53 -3.05", "Se 0.44 1.33 2.76", "Se -2.76 1.33 -0.44", "Zn -1.16 2.64 -1.79", "Zn 1.79 2.64 1.17"], "next_state_found": {"method": "HSE06", "higher_by_eV": {"HSE06": 0.08}, "net_spin_μB": 0, "structure": "One In lies between the sites, with 4 Se at 2.74 to 3.40 Å and 3 Zn at 3.04 to 3.17 Å. One Al lies on a 4-fold site of Zn, with 4 Se at 2.32 to 2.43 Å. A 4-fold site of Zn is empty, 1.23 Å from the In and 4.18 Å from the Al. Those two atoms are 4.38 Å apart."}}], "search": {"charges_tried": [-2, -1, 0, 1, 2, 3, 4], "r2SCAN_relaxations_in_the_small_cell": 336, "r2SCAN_relaxations_in_the_main_cell": 28, "HSE06_relaxations": 7}, "host_crystal": {"lattice": "relaxed in r²SCAN", "primitive_cell_Å": ["2.8330 -2.8330 0.0000", "-2.8330 0.0000 -2.8330", "2.8330 2.8330 0.0000"], "atoms_Å": ["Zn 0.0000 0.0000 0.0000", "Se 1.4165 -1.4165 -1.4165"], "static_permittivity_in_r2SCAN_xx_yy_zz": [9.5, 9.5, 9.5], "supercells": {"small": {"atoms": 64, "nearest_image_Å": 11.3}, "main": {"atoms": 216, "nearest_image_Å": 17.0, "matrix": [[-3, 0, 3], [-3, 0, -3], [-3, -6, -3]], "k_point": [0.23, -0.23, -0.25]}, "large": {"atoms": 440, "nearest_image_Å": 23.7}}}, "run_times": ["search of many r²SCAN relaxations, four at a time, in the small cell, 11 runs (64 atoms): 832 to 3,561 s each on 16 vCPUs (AMD EPYC).", "r²SCAN relaxation, in the main cell: 73 s on 32 vCPUs (AMD EPYC).", "r²SCAN relaxation, in the main cell, 29 runs: 7 to 24 s each on one H100.", "HSE06 band edges, in the primitive cell (2 atoms): 11 s on 32 vCPUs (AMD EPYC).", "r²SCAN band edges, in the primitive cell, 2 runs (2 atoms): 5 to 31 s each on 32 vCPUs (AMD EPYC).", "HSE06 relaxation, in the main cell, 8 runs: 16 to 73 s each on one H100.", "r²SCAN relaxation, in the large cell, 4 runs: 13 to 30 s each on one H100."]}